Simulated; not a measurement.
{"formula": "Dy2O3", "space_group": "C2/m", "property": "point defect", "of": {"defect": "Mg on Dy's site", "site": ["Dy", "4i", 0.4669, 0, 0.1869]}, "method": {"name": "DD-RSH-CAM supercell at one k-point, with the atoms held where r²SCAN left them after a search in PBEsol, and corrected for its size", "program": "VASP 6.6.1, with our DFT code for the band gap and the permittivities, and pydefect 0.10.1 for the correction", "known_error": "Four deep acceptors' levels were 0.4 to 1.2 eV deeper than measured."}, "notes": ["This Mg has no valence electron left to give once the defect's charge is −1, so at +1 the further holes are on the host's atoms, some of which may have formed a new bond. Only the nearest neighbours are listed, so longer bonds may be left out.", "The remaining notes are on the crystal's structure and ground state.", "Dy is calculated as trivalent, with its 4f electrons held in the core, so their moment and levels are left out. Its PAW file is pslibrary's, regenerated with an added f projector that was set by agreement with VASP.", "The gap in r²SCAN is usually too narrow, but the 4f levels that are left out, above all Pr's and Tb's, can really lie inside a wide gap, and make the real one narrower still."], "caution": "Some of these results are doubtful; see the notes after them.", "structure": {"cell": {"a": 13.91, "b": 3.486, "c": 8.596, "beta": 100.07}, "sites": [["Dy", "4i", 0.135, 0, 0.487], ["Dy", "4i", 0.1907, 0, 0.1373], ["Dy", "4i", 0.4669, 0, 0.1869], ["O", "2a", 0, 0, 0], ["O", "4i", 0.0287, 0, 0.6564], ["O", "4i", 0.2941, 0, 0.3764], ["O", "4i", 0.3251, 0, 0.0299], ["O", "4i", 0.3721, 0, 0.7175]], "relaxed_in": "r²SCAN", "starting_structure": "a calculated one from the Open Quantum Materials Database"}, "values": {"host_band_gap_eV": 6.83, "stable_charges": [1, 0, -1], "transition_levels": [{"charges": "+1/0", "above_valence_band_eV": 1.65, "below_conduction_band_eV": 5.18}, {"charges": "0/-1", "above_valence_band_eV": 1.66, "below_conduction_band_eV": 5.16}]}, "ground_state": {"method": "r²SCAN", "program": "our DFT code", "energy_above_hull_meV_per_atom": 27, "magnetic_order_without_4f_moments": "none"}, "notes_on_the_results": {"notes": ["Charges from +3 to −1 were calculated, in a supercell of 75 atoms whose images lie 10.2 Å apart. There, at one mean-value k-point, away from Γ, VASP relaxed 15 defect structures with PBEsol, and then, with r²SCAN, the best at each charge that the defect held. A relaxation stops, often at its first step in the second functional, once it is predicted to gain under 4 meV more in the first or 8 meV in the second, and that gain is counted. One that runs out of steps may have up to 50 meV left. The size correction (after Kumagai and Oba) uses a static permittivity of 18 to 28 by axis. Of three sites it is on the one that is lowest at a charge of −1, by 0.42 and 0.49 eV in PBEsol. Its other charges were started only there, and on another site its levels may differ.", "VASP then ran DD-RSH-CAM on three of the defect's structures and on the perfect cell, with the atoms held. Those are the states that were stable in r²SCAN or might become so, and the hybrid hasn't tested any other charge. The valence-band top is the perfect cell's highest level, moved by r²SCAN's step from its k-point to the true top, and the gap of 6.8 eV is DD-RSH-CAM's by our DFT code. The 4f electrons of Dy are held in the core, so any band edge, level or trapping that they would bring is left out. DD-RSH-CAM's share of exact exchange falls from 100% at short range to 24% at long range, which is the inverse of the crystal's electronic permittivity, and is half way between at 0.3 Å.", "As the Fermi level rises through the gap, the defect's charge goes from +1 to 0, then −1. (+1/0) lies 1.65 eV above the valence-band top and 5.18 eV below the conduction-band bottom. (0/−1) lies 1.66 eV above the valence-band top and 5.16 eV below the conduction-band bottom.", "Counting from the valence-band top, the study from r²SCAN's energies, in HSE06's gap of 5.6 eV, has (+1/0) unsettled at 0.02 eV; (0/−1) at 0.96 eV. That puts (0/−1) 4.60 eV below HSE06's conduction-band bottom. That study's energy at a charge of 0 isn't plain r²SCAN's, whose self-interaction tends to spread a carrier. The trapped hole's energy is taken from its orbital, as calculated in the same structure without that carrier.", "At a charge of −1, it has 4 O at 2.05 to 2.10 Å, where Dy had 6 O at 2.19 to 2.47 Å (of which 2 O are now 2.69 Å away). At a charge of 0, with one unpaired electron and 71% of the atoms' spin on one O, it has 6 O at 1.96 to 2.65 Å, where Dy had 6 O at 2.19 to 2.47 Å. At a charge of +1, it has 6 O at 2.04 to 2.60 Å, where Dy had 6 O at 2.19 to 2.47 Å, and lies 0.3 Å off the site, and one O atom has moved 1.0 Å towards the defect's site.", "At a charge of +1, DD-RSH-CAM leaves a force of 1.4 eV/Å, net of any in the perfect cell, on an atom, so that state might gain up to some tenths of an eV by relaxing. With self-interaction taken out, the study in r²SCAN traps a hole 0.96 eV from the valence-band top, at a charge of 0. Methods can differ by half an eV or more on such a carrier, even on one structure.", "The charge 0 is stable by only 0.01 eV, which is within this method's error, so it may not be stable at all. In the study in r²SCAN, the last hole at a charge of +1 is bound hardly more deeply, if at all, than one that traps itself in the perfect crystal, which gains 0.50 eV with its self-interaction avoided. So it may belong or pass to the host, and that charge may not be stable. In our tests on nine oxides of Zn, Cd or main-group metals, DD-RSH-CAM's gap was always wider than the measured one, by 0.7 eV on average. So this gap may be too wide, and levels may lie nearer one edge or both than is given.", "The remaining notes are on the crystal's structure and ground state.", "The crystal lies 27 meV per atom above another structure of this formula, one from the Materials Project in space group Ia-3."]}, "run_times": {"this_property": ["Our DFT code, r²SCAN DFPT permittivity and Born charges with their ground state (15 atoms, 60 k-points, 80-point k-mesh for the field's response in a reduced basis, 192-point k-mesh for the sum of the electric susceptibility): 1.7 min on 16 vCPUs (AMD EPYC).", "Our DFT code, RPA@r²SCAN dielectric matrix at one q-point with its ground state (15 atoms, 3 k-points, 856 empty bands, 150 eV screening cutoff): 15 s on 16 vCPUs (AMD EPYC).", "Our DFT code, DD-RSH-CAM single point (15 atoms, 36 k-points): 59 s on 16 vCPUs (AMD EPYC).", "Our DFT code, DD-RSH-CAM's screened stand-in single point with band energies (15 atoms, 36 k-points, bands at 4 k-points): 1.8 min on 16 vCPUs (AMD EPYC).", "Our DFT code, r²SCAN single point (15 atoms, 60 k-points): 9 s on 4 vCPUs (AMD EPYC).", "Our DFT code, HSE06 single point with band energies (15 atoms, 36 k-points, bands at 4 k-points): 94 s on 16 vCPUs (AMD EPYC).", "Our DFT code, r²SCAN single point with band energies (15 atoms, 108 k-points, bands at 4 k-points): 11 s on 4 vCPUs (AMD EPYC).", "Our DFT code, r²SCAN DFPT Γ-point phonons, permittivity and Born charges with their ground state (15 atoms, 60 k-points, 80-point k-mesh for the field's response in a reduced basis, 192-point k-mesh for the sum of the electric susceptibility): 12 min on 16 vCPUs (Intel Xeon).", "pydefect, finite-size charge corrections, 27 runs: 2 to 4 s each on 4 vCPUs, summing to 75 s.", "Its runs, timed or not, include those on the perfect crystal, and the semilocal search for the defect's structures."]}}